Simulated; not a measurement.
{"formula": "CsTcO4", "space_group": "Pnma", "property": "band gap under pressure", "method": {"name": "r²SCAN, from cells of slightly less and more volume with the shape and atoms relaxed, at 0 K", "program": "dft", "known_error": "In our tests of r²SCAN on nine mostly stiff crystals without moments, the gap's dE/d ln V was on average 1.0 eV from the measured one and its dE/dP 7 meV per GPa, though a soft crystal's error per GPa can be many times that."}, "notes": ["The remaining notes are on the crystal's structure and ground state.", "The gap in r²SCAN is typically 20 to 30% too narrow, by our tests."], "caution": "Some of these results are doubtful; see the notes after them.", "structure": {"cell": {"a": 5.681, "b": 5.984, "c": 14.335}, "sites": [["Cs", "4c", 0.0286, 0.25, 0.1276], ["Tc", "4c", 0.4523, 0.25, 0.8812], ["O", "4c", 0.1289, 0.25, 0.522], ["O", "4c", 0.1616, 0.25, 0.9145], ["O", "8d", 0.0079, 0.0159, 0.684]], "relaxed_in": "r²SCAN", "starting_structure": "a calculated one from the Materials Project"}, "values": {"gap_slope_with_pressure_meV_per_GPa": 8.5, "gap_slope_with_log_volume_eV": -0.13, "least_direct_gap_slope_with_log_volume_eV": -0.12, "hydrostatic_bulk_modulus_GPa": 15.6}, "ground_state": {"method": "r²SCAN", "program": "dft", "energy_above_hull_meV_per_atom": 0, "band_gap_eV": 4.04, "magnetic_order": "none"}, "notes_on_the_results": {"notes": ["With 2% less and more volume (steps of 0.02 in ln V), and the shape and atoms relaxed, the pressure changes by +0.32 and −0.30 GPa, which is a bulk modulus of 15.6 GPa. Each 1% of volume changes a by 0.57%, b by 0.05% and c by 0.38%.", "The r²SCAN gap changes by +2 meV when squeezed and by −3 meV when stretched, so dE/d ln V is −0.13 eV and dE/dP is 8.5 meV per GPa.", "The least direct gap changes by −1 meV when squeezed and by −6 meV when stretched, so its dE/d ln V is −0.12 eV and its dE/dP is 7.8 meV per GPa. The two sides differ, so that slope is rough.", "A slope of under 1 eV in the volume is within the method's error, so even its sign is unsure."]}, "run_times": {"this_property": ["r²SCAN relaxation in a fixed cell, 8 runs (24 atoms, 80 k-points): from 13 s (2 steps) to 35 s (5 steps) on 16 vCPUs (AMD EPYC), summing to 2.6 min.", "r²SCAN single point with band energies, 3 runs (24 atoms, 18 k-points, bands at 34 k-points): 12 to 16 s each on 16 vCPUs (AMD EPYC), summing to 40 s.", "Together these used 53 vCPU-minutes."]}}